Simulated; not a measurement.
{"formula": "Rb2TiF6", "space_group": "P6_3mc", "property": "vacancy", "of": {"defect": "F vacancy", "site": ["F", "6c", 0.4787, 0.5213, 0.9556], "charge": 0}, "method": {"name": "r²SCAN supercell, relaxed in a fixed cell", "program": "dft", "known_error": "In 25 pure metals the vacancy's energy was 0.3 eV from the measured one on average and up to 1.1 eV off, and five vacancies other than O's in compounds with a gap were 0.2 to 1.1 eV too low; no alloy or metallic compound was checked, and of magnetic compounds only two oxides, whose O vacancies were 0.3 and 0.9 eV too high."}, "notes": ["It is in a supercell of 72 atoms that repeats every 11.3 Å.", "In the compound the chemical potential of F is at most its element's, and wherever it is lower, the vacancy costs less by as much.", "Only the neutral defect was calculated, though in a crystal with a gap a charged one may cost less.", "An element's sites are numbered in the order in which the structure lists them.", "The remaining notes are on the crystal's structure and ground state.", "The gap of a halide in r²SCAN is typically 25 to 35% too narrow, by our tests."], "structure": {"cell": {"a": 5.999, "c": 9.617}, "sites": [["Rb", "2a", 0, 0, 0], ["Rb", "2b", "1/3", "2/3", 0.2256], ["Ti", "2b", "1/3", "2/3", 0.8399], ["F", "6c", 0.1818, 0.8182, 0.7347], ["F", "6c", 0.4787, 0.5213, 0.9556]], "relaxed_in": "r²SCAN", "starting_structure": "a calculated one from the Materials Cloud three-dimensional crystals database, as copied in the data set Massive Atomic Diversity"}, "values": {"formation_energy_with_its_atom_put_in_its_element_eV": 5.38, "the_same_with_no_atom_moved_eV": 6.04, "element_as": "F₂ molecules", "change_of_net_moment_muB": 1.0}, "ground_state": {"method": "r²SCAN", "program": "dft", "energy_above_hull_meV_per_atom": 8, "magnetic_order": "none"}, "notes_on_the_results": {"notes": ["Of the sites that DFT relaxed, the cheapest is F2.", "Relaxing moves the nearest atom, Ti, by 0.09 Å outwards. One further F atom moves by 0.7 Å.", "The crystal's gap in r²SCAN is 5.59 eV, and the vacancy leaves 1.0 electrons in levels about 0.1 eV under the conduction band. Further filled levels lie up to about 0.1 eV above the valence band. In so small a cell, the vacancy's energy can lie 0.5 eV from a lone one's.", "A learned potential (PET-OMat) gave DFT its first guess, and found no other low minimum by pushing the atoms around this vacancy. From the undistorted crystal, DFT reached the same energy. F1 doesn't count, since on relaxing a neighbour moves into the vacancy.", "The remaining notes are on the crystal's structure and ground state.", "The crystal lies 8 meV per atom above another structure of this formula, one built by analogy with a form of Rb₂HfF₆, in space group P-3m1."]}, "run_times": {"this_property": ["The learned potential PET-OMat, relaxations of a supercell with a vacancy (71 atoms, 2 defect positions): 2.1 min on 16 vCPUs (AMD EPYC).", "r²SCAN relaxation in a fixed cell, 9 runs (4 k-points): from 19 s (72 atoms, 5 steps) to 94 s (71 atoms, spin-polarised, 6 steps) on 16 vCPUs (AMD EPYC), summing to 8.5 min.", "r²SCAN single point, 11 runs (71 atoms, spin-polarised): from 35 s (4 k-points) to 1.9 min (16 k-points) on 16 vCPUs (AMD EPYC), summing to 12 min.", "r²SCAN single point, 2 runs (18 atoms): 9 s (16 k-points) and 13 s (64 k-points) on 4 vCPUs (AMD EPYC).", "Together these used 6.0 vCPU-hours.", "Its runs, timed or not, include those on the perfect crystal, but not any shared ones behind its element's energy."]}}